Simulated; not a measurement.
{"formula": "Nd(HF)(BF4)2F", "space_group": "P2_1/m", "property": "electric field gradients and quadrupole couplings", "method": {"name": "r²SCAN", "program": "our DFT code", "known_error": "In our tests on 74 crystals, 83 quadrupole couplings of various elements lay typically 10% from the measured ones, and within 25% four times in five, though small ones can be far off."}, "notes": ["The gradients are for atoms at rest. Vzz is the tensor's principal value of largest size. A coupling is the size of eQVzz/h, for the isotope's tabulated quadrupole moment Q (Stone, IAEA, INDC(NDS)-0833, 2021). A site's number counts its element's sites in the structure's order.", "Our tests had no ²H.", "Any hyperfine field from the 4f moments of Nd is left out.", "The remaining notes are on the crystal's structure and ground state.", "Nd is calculated as trivalent, with its 4f electrons held in the core, so their moment and levels are left out. Its PAW file is pslibrary's, regenerated with an added f projector that was set by agreement with VASP.", "The gap in r²SCAN is usually too narrow, but the 4f levels that are left out, above all Pr's and Tb's, can really lie inside a wide gap, and make the real one narrower still."], "structure": {"cell": {"a": 7.143, "b": 5.878, "c": 8.719, "beta": 112.97}, "sites": [["Nd", "2e", 0.2345, 0.25, 0.1574], ["B", "2e", 0.4219, 0.25, 0.8108], ["B", "2e", 0.739, 0.25, 0.5495], ["H", "2e", 0.9447, 0.25, 0.3616], ["F", "2a", 0, 0, 0], ["F", "2e", 0.2796, 0.25, 0.8868], ["F", "2e", 0.3298, 0.25, 0.6421], ["F", "2e", 0.5735, 0.25, 0.396], ["F", "2e", 0.9506, 0.25, 0.2532], ["F", "2e", 0.9196, 0.25, 0.524], ["F", "4f", 0.2683, 0.556, 0.3593], ["F", "4f", 0.4516, 0.5557, 0.1317]], "relaxed_in": "r²SCAN", "starting_structure": "a calculated one from the Materials Project"}, "values": {"sites": {"Nd": {"Vzz_1e21_V_per_m2": null}, "B1": {"Vzz_1e21_V_per_m2": -0.62, "asymmetry": 0.2, "Vzz_axis": "towards a neighbouring F", "isotope": "11B", "quadrupole_coupling_size_MHz": 0.605, "highest_NQR_line_MHz": 0.304}, "B2": {"Vzz_1e21_V_per_m2": -0.148, "asymmetry": 0.46, "Vzz_axis": "towards a neighbouring F", "isotope": "11B", "quadrupole_coupling_size_MHz": 0.145, "highest_NQR_line_MHz": 0.075}, "H": {"Vzz_1e21_V_per_m2": 3.17, "asymmetry": 0.03, "isotope": "2H", "quadrupole_coupling_size_MHz": 0.219, "highest_NQR_line_MHz": 0.166}, "F1": {"Vzz_1e21_V_per_m2": 5.26, "asymmetry": 0.14}, "F2": {"Vzz_1e21_V_per_m2": 16.0, "asymmetry": 0.1}, "F3": {"Vzz_1e21_V_per_m2": 15.0, "asymmetry": 0.03}, "F4": {"Vzz_1e21_V_per_m2": 16.6, "asymmetry": 0.07}, "F5": {"Vzz_1e21_V_per_m2": 20.7, "asymmetry": 0.17}, "F6": {"Vzz_1e21_V_per_m2": 15.2, "asymmetry": 0.21}, "F7": {"Vzz_1e21_V_per_m2": 16.6, "asymmetry": 0.03}, "F8": {"Vzz_1e21_V_per_m2": 16.0, "asymmetry": 0.05}}}, "ground_state": {"method": "r²SCAN", "program": "our DFT code", "energy_above_hull_meV_per_atom": 0, "magnetic_order_without_4f_moments": "none"}, "notes_on_the_results": {"notes": ["In 10²¹ V/m², Vzz comes out as +12.4 (asymmetry 0.04) at Nd. That isn't given as a value, since the 4f electrons are frozen as a round shell, which leaves out their own gradient.", "By Löwdin's projections, B1's p orbital along the axis of Vzz holds 0.51 electrons, and the two across it 0.50 each on average; B2's p orbital along the axis of Vzz holds 0.51 electrons, and the two across it 0.51 each on average. These counts move charge from anions to cations, so they compare only between sites with like neighbours, and to about 0.03 electron. In our tests an imbalance of under 0.2 electron followed the gradient poorly."]}, "run_times": {"this_property": ["Our DFT code, r²SCAN single point with electric field gradients (28 atoms, 144 k-points): 11 s on 16 vCPUs (AMD EPYC).", "Our DFT code, r²SCAN single point (28 atoms, 144 k-points): 17 s on 16 vCPUs (AMD EPYC).", "Together these used 7.5 vCPU-minutes."]}}